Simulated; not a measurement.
{"formula": "MgSn3Se4", "space_group": "R-3m", "property": "lattice thermal conductivity", "of": {"temperature_K": 600}, "method": {"name": "the phonons' Boltzmann equation with three-phonon, four-phonon and isotope scattering but none by electrons, and wave-like tunnelling between branches, on forces from r²SCAN+rVV10", "program": "The DFT code, phono3py 4.13 and FourPhonon 1.3, with our own scripts for the force constants", "known_error": "In our tests near 300 K, some in PBEsol, crystals that were too anharmonic for this method or had imaginary modes came out at 0.3 to 4 times the measured value."}, "notes": ["The crystal is taken as perfectly ordered, and any mixing of its elements on one kind of site, as in a solid solution, would usually lower the conductivity, and greatly if their masses differ widely.", "An element's sites are numbered in the order in which the structure lists them.", "The supercells' electrons are smeared by 0.2 eV, which weakens any anomaly that comes from the Fermi surface.", "Wavevectors q are in the reciprocal axes of the conventional cell.", "The values leave out spin–orbit coupling."], "caution": "Some of these results are doubtful; see the notes after them.", "structure": {"cell": {"a": 4.149, "c": 40.916}, "sites": [["Mg", "3a", 0, 0, 0], ["Sn", "3b", 0, 0, 0.5], ["Sn", "6c", 0, 0, 0.2528], ["Se", "6c", 0, 0, 0.1234], ["Se", "6c", 0, 0, 0.369]], "relaxed_in": "r²SCAN+rVV10", "starting_structure": "a calculated one from the Alexandria database"}, "values": {"conductivity_W_per_m_K": null}, "ground_state": {"method": "r²SCAN+rVV10", "program": "dft", "energy_above_hull_meV_per_atom": 73, "magnetic_order": "none"}, "notes_on_the_results": {"notes": ["The conductivity isn't settled, since in displacements as large as thermal motion's at 600 K the cubic forces are 35.4% of the harmonic ones, and we trust force constants of the lattice at rest only up to 30%. The fitted force constants give no imaginary phonon.", "Its phonons' widths are on average 35.8% of their frequencies, counting none as over 100%, where we trust this perturbation theory only up to 8%. Without four-phonon scattering, whose calculated rates are unsure once they are so high, the mean width would be 21.5%. The solution itself came to 0.60 W/(m K), as a mean over directions. That and the figures below may be far off, and count as no values. In our tests, crystals that were too anharmonic mostly came out at 0.4 to 0.9 times their measured conductivities, but CuI at 4 times. The force constants were fitted to the forces in 108 randomly displaced supercells, without the long-range forces of Born charges, which need a gap.", "By direction, the solution came to 0.59 W/(m K) in the plane of a and b, and 0.63 along c.", "In r²SCAN+rVV10 the crystal has no gap, or one of under 0.1 eV. Heat that electrons carry, which is most of a good metal's, is left out, and so is their scattering of phonons. In our test, InAs, InSb and black phosphorus, whose calculated gaps are under 0.1 eV, came within 13% of their measured conductivities. Cu, TiC and θ-TaN came within 15% of the lattice's part in published calculations that have that scattering, but W was 4 times as high. Al was about 2 to 3.5 times as high as published even without it. TiN, HfN, TaC and NbC, which were checked for their high values, were 4 to 9 times as high as published lattice parts.", "The heat capacity is 1.62 MJ/(m³ K). In displacements as large as classical thermal motion's, the cubic forces are 35% of the harmonic ones. The strongest bonds set that figure, which says little of a loosely held atom. Over all the modes, most of which carry little heat, the phonons' widths are on average 35.8% of their frequencies, and would be 21.5% without four-phonon scattering. Four-phonon collisions make 32% of the scattering of those that carry the heat.", "Half of the heat is carried by phonons below 50 cm⁻¹, and nine tenths below 120, in a spectrum that reaches 232. Half is carried by free paths of over 0.61 nm, in modes that hold 3.3% of the heat capacity. Half is carried by phonons that are faster than 1.7 km/s, and half by those that live longer than 0.36 ps. These medians follow whichever modes still carry the heat, so more scattering can raise them.", "By frequency, in steps of 20 cm⁻¹ from zero, the shares of the heat are 19, 24, 11, 14, 13, 8, 5 and 2%, with 3% above 160. By branch, counted from the lowest at each wavevector, the first 6 carry 21, 16, 14, 2, 2 and 2%, and the other 18 together 44%.", "These are the 8 modes with the largest shares of the heat on this mesh of 1,521 wavevectors, each with its number of equivalent wavevectors, its frequency, speed and lifetime, and their joint share: branch 2 at q = (0, 1/13, 1/3), ×6, 15 cm⁻¹, 2.4 km/s, 6.0 ps, 3.2%; branch 2 at q = (1/13, 0, 0), ×6, 18 cm⁻¹, 2.9 km/s, 2.5 ps, 2.3%; branch 1 at q = (0, 1/13, 1/3), ×6, 14 cm⁻¹, 1.8 km/s, 7.5 ps, 2.1%; branch 3 at q = (1/13, 0, 0), ×6, 28 cm⁻¹, 4.0 km/s, 1.1 ps, 1.9%; branch 1 at q = (1/13, 0, 0), ×6, 15 cm⁻¹, 2.2 km/s, 3.5 ps, 1.8%; branch 3 at q = (1/13, 0, 1/3), ×6, 28 cm⁻¹, 3.6 km/s, 1.4 ps, 1.7%; branch 1 at q = (1/13, 0, 2/3), ×6, 19 cm⁻¹, 2.7 km/s, 2.9 ps, 1.4%; branch 3 at q = (0, 0, 1/3), ×2, 10 cm⁻¹, 3.7 km/s, 10 ps, 1.4%. The modes nearest Γ also stand for the longer waves that the mesh misses, so their shares, and those of the lowest frequencies, depend on the mesh. The four-phonon rates are sampled at random, so the lifetime and share of a mode that is scattered mostly that way can be far off.", "It would be 17% higher without four-phonon scattering, the same with one isotope of each element, and the same by relaxation times, which treat every collision as resisting the flow. Tunnelling between modes gives 71% of it, or 0.43 W/(m K), which is left out of the shares of the heat above. In grains of 100 nm, whose walls scatter every phonon, it is 0.59 W/(m K), or 98% as much. That includes 0.43 W/(m K) of tunnelling, which was calculated again with the walls' scattering added to the modes' widths. Of the heat in those grains, tunnelling aside, half is carried below 52 cm⁻¹ and nine tenths below 121, and the lowest three branches carry 49%. With tunnelling, the conductivity within such a grain is 0.58 W/(m K) along a, 0.58 along b and 0.63 along c. Tunnelling isn't calculated again for the mean values without four-phonon scattering and with one isotope of each element, but is held at 0.43 W/(m K).", "By the fitted force constants, the lowest optical mode at Γ is 41 cm⁻¹, moving the atoms mostly perpendicular to c, with 51% of its kinetic energy on Se (45% on Se2) and 47% on Sn (31% on Sn1 and 16% on Sn2); and the lowest mode of the waves that double the cell, at q = (0, 0, 3/2), is 25 cm⁻¹, moving the atoms mostly perpendicular to c, with 84% of its kinetic energy on Sn (44% on Sn2 and 40% on Sn1) and 16% on Se (15% on Se1). Under 40 cm⁻¹ the fit can be off by tens of cm⁻¹, and can hide a weak instability. A mode can be low because its atoms are heavy, so these shares needn't show which atom is held most loosely.", "At 600 K its phonons are strongly damped. Heat then also shifts their frequencies, which is left out, and can change the value by a third or more.", "A separate calculation of its harmonic spectrum, by frozen waves, found no imaginary mode at its own wavevectors.", "The remaining notes are on the crystal's structure and ground state.", "The ground state's bands, in r²SCAN+rVV10, touch or overlap only slightly, and that functional can close a real gap."]}, "run_times": {"this_property": ["Drawing of randomly displaced supercells: 1 s on 4 vCPUs (AMD EPYC).", "r²SCAN+rVV10 single point, 112 runs: from 14 s (32 atoms, 18 k-points) to 72 s (40 atoms, 54 k-points) on 16 vCPUs (AMD EPYC), summing to 46 min.", "phono3py and FourPhonon, phonon Boltzmann transport with three-phonon scattering and randomly sampled four-phonon processes, after a fit of force constants to given forces (8 atoms, 1,521 three-phonon q-points): 2.3 min on 16 vCPUs (AMD EPYC).", "Together these used 13 vCPU-hours."]}}